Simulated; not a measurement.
{"formula": "PbSnTe2", "space_group": "R3m", "property": "point defect", "of": {"defect": "Sn vacancy"}, "method": {"name": "r²SCAN+rVV10 supercell at one k-point, searched from several starting structures in PBEsol, corrected for its size, and set against HSE06's band edges", "program": "VASP 6.6.1, with our DFT code for the band edges and the permittivity, and pydefect 0.10.1 for the correction", "known_error": "This sort of defect wasn't checked systematically, but donors' levels deeper than 0.1 eV were 0.4 eV from measured ones on average, and anion vacancies' 0.6 eV; formation energies were 0.5 eV off for Schottky and Frenkel pairs, nearly all in halides, and a like calculation of neutral oxygen vacancies was 0.8 eV off."}, "notes": ["Charges from +2 to −2 were calculated, in a supercell of 48 atoms whose images lie 12.2 Å apart. There, at one mean-value k-point, away from Γ, VASP relaxed 19 defect structures with PBEsol, and then, with r²SCAN+rVV10, the best at each charge that the defect held. A relaxation stops, often at its first step in the second functional, once it is predicted to gain under 4 meV more in the first or 8 meV in the second, and that gain is counted. One that runs out of steps may have up to 50 meV left. The size correction (after Kumagai and Oba) uses a static permittivity of 37 to 45 by axis.", "At a charge of 0 or above, the vacancy's holes can bond the anions around it in many ways. So further starting structures brought those anions together, or moved one towards the empty site. The most promising new structures, if any, were also relaxed in r²SCAN+rVV10, and count where it finds them clearly lower. A still lower one isn't ruled out.", "The remaining notes are on the crystal's structure and ground state.", "Without spin–orbit coupling, the gap in r²SCAN+rVV10 of a compound of Pb, Bi or Po can be far wider than the real one, as it is in PbTe and Bi₂Te₃.", "With spin–orbit coupling a gap in r²SCAN+rVV10 is usually too narrow, so it needn't be nearer the real one than the gap without."], "caution": "Some of these results are doubtful; see the notes after them.", "structure": {"cell": {"a": 4.42, "c": 24.235}, "sites": [["Pb", "3a", 0, 0, 0], ["Sn", "3a", 0, 0, 0.172], ["Te", "3a", 0, 0, 0.5937], ["Te", "3a", 0, 0, 0.7713]], "relaxed_in": "r²SCAN+rVV10", "starting_structure": "a calculated one from the Alexandria database"}, "values": {"host_band_gap_eV": 0.53, "stable_charges": [0, -1, -2], "transition_levels": [{"charges": "0/-1", "above_valence_band_eV": 0.01, "below_conduction_band_eV": 0.52, "kind": "shallow acceptor"}, {"charges": "-1/-2", "above_valence_band_eV": 0.02, "below_conduction_band_eV": 0.5, "kind": "shallow acceptor"}], "formation_energy_with_fermi_level_at_valence_band_top_eV": {"0": 0.18, "-1": 0.19, "-2": 0.21}, "formation_energy_with_fermi_level_in_mid_gap_eV": -0.32, "growth_for_these_energies": {"favours_the_defect": "most", "chemical_potentials_from_elements_at_0_K_eV": {"Sn": -0.49}, "in_equilibrium_with": ["the phases into which the crystal would decompose, in its place", "solid SnTe from the Materials Project", "solid Sn₄Te₅ (structure by analogy)"]}, "opposite_growth": {"chemical_potentials_from_elements_at_0_K_eV": {"Sn": 0.0}, "in_equilibrium_with": ["the phases into which the crystal would decompose, in its place", "elemental Sn"], "adds_to_formation_energy_eV": 0.49}}, "ground_state": {"method": "r²SCAN+rVV10", "program": "our DFT code", "energy_above_hull_meV_per_atom": 58, "magnetic_order": "none"}, "notes_on_the_results": {"notes": ["Aligned by the mean electrostatic potential, HSE06's valence-band top lies 0.09 eV below r²SCAN+rVV10's, and its conduction-band bottom 0.10 eV above r²SCAN+rVV10's, whose gap is 0.34 eV with the supercell's settings. Spin–orbit coupling is left out, and may narrow that gap by up to about 1 eV. Unless it is said below, a deep level stays put while those edges move, so its depth changes by that edge's shift.", "The level (0/−1) is shallow: no deeper state of its hole was found by a search that began in PBEsol, and a hydrogen-like model with a calculated band mass of 0.59 free-electron masses binds it by under 0.01 eV. The level (−1/−2) is shallow: no deeper state of its hole was found by a search that began in PBEsol, and a hydrogen-like model with a calculated band mass of 0.59 free-electron masses binds it by roughly 0.021 eV.", "At a charge of −2, its 6 nearest Te (at first 3.03 to 3.33 Å away) move by up to 0.3 Å outwards and 0.1 Å inwards.", "These energies put the crystal 58 meV per atom above its competing phases of other formulas, so it is taken as level with them, which narrows the chemical potentials' range or fixes them.", "With the Fermi level at the valence-band top, the formation energy is 1.62 eV at a charge of +2 and 1.76 eV at +1. By these runs those charges are never stable, and in a larger cell the defect may not keep them.", "With the Fermi level less than 0.42 eV below the conduction-band bottom its energy is below zero, so it would form until it had pushed the Fermi level back. No growth is in equilibrium with so unstable a crystal. Its own atoms' chemical potentials are on average 0.06 eV higher than those that are used, and one element's may be many times that, which would shift the formation energies, but not the levels.", "The remaining notes are on the crystal's structure and ground state.", "Another structure of this formula, one from the Materials Project in space group R-3m, lies 53 meV per atom below the crystal."]}, "run_times": {"this_property": ["Our DFT code, r²SCAN single point, 2 runs (4 atoms): 5 s (75 k-points) and 8 s (338 k-points) on 4 vCPUs (AMD EPYC).", "Our DFT code, r²SCAN single point with band energies, 5 runs (4 atoms, 196 k-points): from 5 s (bands at 4 k-points) to 13 s (bands at 99 k-points) on 4 vCPUs (AMD EPYC), summing to 41 s.", "Our DFT code, HSE06 single point with band energies (4 atoms, 108 k-points, bands at 9 k-points): 86 s on 16 vCPUs (AMD EPYC).", "Our DFT code, r²SCAN DFPT Γ-point phonons, permittivity and Born charges with their ground state (4 atoms, 196 k-points, 784-point k-mesh for the density and further k-points of its own for the field's response): 44 s on 16 vCPUs (AMD EPYC).", "pydefect, finite-size charge corrections, 15 runs: 2 to 4 s each on 4 vCPUs, summing to 39 s.", "Its runs, timed or not, include those on the perfect crystal, and any on an element, but not those behind its hull of competing phases."]}}